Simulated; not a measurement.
{"formula": "Ba3Zn2Sn7", "space_group": "Cmmm", "property": "Bader charges", "method": {"name": "r²SCAN, with Bader's analysis of the density", "program": "our DFT code", "known_error": "In our tests on over 100 crystals, our DFT code's and VASP's mean charges of an element differed by 0.01 e in the median, and by about 0.3 e at most, in perchlorates, where our DFT code's match a calculation with all the electrons."}, "notes": ["Sites are numbered by element in the order of the structure's list, and are given only where an element's atoms differ by 0.05 e or more.", "A Bader charge is not an oxidation state: in a salt it's usually smaller, and in an alloy it also counts how the atoms share the space.", "Our own script averages the atoms' charges, and gives any maximum of the density on a bond between two like atoms of a non-metal or metalloid to those atoms.", "Electrons between the atoms, as in an electride, count as an atom's unless the density has a maximum there.", "The values leave out spin–orbit coupling.", "The remaining notes are on the crystal's structure and ground state.", "r²SCAN puts grey tin, the reference for Sn, about 0.1 eV per atom too far below white tin, the metal (against the real difference in Mehl et al., arXiv:2010.07168). So a metal's formation energy can be about 0.1 eV too high for each Sn atom, as our fit to measured intermetallics also finds, with a wide scatter. That changes its energy above the hull only where elemental Sn is a competing phase."], "values": {"mean_charges_e": {"Ba": 1.2, "Zn": -0.13, "Sn": -0.48}, "charges_of_unlike_sites_e": {"Ba1": 1.13, "Ba2": 1.24, "Sn1": -0.19, "Sn2": -0.71, "Sn3": -0.45, "Sn4": -0.42}, "mean_basin_volumes_Å3": {"Ba": 28.0, "Zn": 19.9, "Sn": 33.4}}, "structure": {"cell": {"a": 4.822, "b": 29.668, "c": 4.997}, "sites": [["Ba", "2a", 0, 0, 0], ["Ba", "4j", 0, 0.3183, 0.5], ["Zn", "4i", 0, 0.133, 0], ["Sn", "2c", 0.5, 0, 0.5], ["Sn", "4i", 0, 0.2233, 0], ["Sn", "4i", 0, 0.4135, 0], ["Sn", "4j", 0, 0.0854, 0.5]], "relaxed_in": "r²SCAN", "starting_structure": "a calculated one from the Alexandria database"}, "ground_state": {"method": "r²SCAN", "program": "our DFT code", "energy_above_hull_meV_per_atom": 95, "magnetic_order": "none"}, "run_times": {"this_property": ["Our DFT code, r²SCAN single point with Bader charges (12 atoms, 240 k-points): 32 s on 16 vCPUs (Intel Xeon)."]}}